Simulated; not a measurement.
{"formula": "Sr3Ru(CN)3", "space_group": "P6_3/m", "property": "relaxed structure and formation energy", "method": {"name": "r²SCAN", "program": "dft", "known_error": "On compounds other than oxides and halides in our tests, it missed measured formation enthalpies by 0.06 eV per atom and volumes by 1.6% on average. Its competing phases and elements may have used any of our builds. Put on one zero, their energies agreed within 0.13 meV per atom in nine of ten, but about one magnetic run in fifty ended in another state."}, "notes": ["A learned potential took the relaxation's first steps, and DFT finished it. No distortion of lower symmetry was looked for, except any that an order of spins or orbitals brings, so the crystal may be unstable against one.", "In our tests the cohesive energies of 22 transition metals missed by 0.4 eV per atom on average, and a compound carries its elements' errors in proportion.", "Our list of phases has no other structure of this formula, so none was compared.", "Its gap is called direct or indirect in the zone of the magnetic cell, which is twice as large as the crystal's primitive cell and folds its bands.", "r²SCAN can choose the wrong magnetic order, or give one to a crystal that really has none."], "values": {"formation_energy_eV_per_atom": -0.686, "energy_above_hull_meV_per_atom": 0, "cohesive_energy_eV_per_atom": 5.57, "band_gap_eV": 0.32, "gap_is_direct": false, "least_direct_gap_eV": 0.45, "density_g_per_cm3": 3.94, "volume_Å3_per_atom": 18.64, "magnetic_order": "antiferromagnetic", "kind_of_order_is_decided_in_this_method": true, "net_moment_μB_per_formula_unit": 0.0, "dimensions_of_bonding": 3, "is_polar": false, "nearest_neighbours_Å": {"C–N": 1.23, "Ru–C": 1.9, "Sr–N": 2.55}, "neighbours": {"Sr": "4 N (1 at 2.55, 2 at 2.79 and 1 at 2.97 Å) and 4 C (2 at 2.79, 1 at 2.84 and 1 at 3.13 Å) [1 more C at 3.64 Å]", "Ru": "3 C at 1.90 Å [RuC₃ trigonal plane]", "C": "1 N at 1.23 Å, 1 Ru at 1.90 Å (N–C–Ru 175°) and 4 Sr (2 at 2.79, 1 at 2.84 and 1 at 3.13 Å)", "N": "1 C at 1.23 Å and 4 Sr (1 at 2.55, 2 at 2.79 and 1 at 2.97 Å)"}, "shortest_distances_of_other_pairs_Å": {"Sr–Ru": 3.44}, "lowest_mixture_of_other_formulas": [{"formula": "SrCN2", "space_group": "Pnma", "share_of_atoms": 0.545, "formation_energy_eV_per_atom": -0.982, "structure_is_from": "the Materials Project"}, {"formula": "Sr2C3", "space_group": "C2/m", "share_of_atoms": 0.273, "formation_energy_eV_per_atom": -0.172, "structure_is_from": "our own calculations"}, {"formula": "Ru", "share_of_atoms": 0.1}, {"formula": "Sr2N", "space_group": "R-3m", "share_of_atoms": 0.082, "formation_energy_eV_per_atom": -0.683, "structure_is_from": "the Materials Project"}], "energy_above_that_mixture_meV_per_atom": -47}, "structure": {"cell": {"a": 8.905, "c": 5.43}, "sites": [["Sr", "6h", 0.3666, 0.0682, 0.25], ["Ru", "2c", "1/3", "2/3", 0.25], ["C", "6h", 0.1415, 0.7038, 0.25], ["N", "6h", 0.0266, 0.7426, 0.25]], "relaxed_in": "r²SCAN", "before_relaxation": {"source": "a guess, made by putting other elements into another crystal's structure, and relaxing or resizing it with learned potentials", "space_group": "P6_3/m", "cell": {"a": 8.884, "c": 5.401}, "sites": [["Sr", "6h", 0.366, 0.0651, 0.25], ["Ru", "2c", "1/3", "2/3", 0.25], ["C", "6h", 0.1408, 0.7028, 0.25], ["N", "6h", 0.0236, 0.739, 0.25]]}}, "notes_on_the_results": {"notes": ["The hull is built from a list of measured and predicted phases of these elements, in the same method. Most of those were relaxed by a learned potential and then loosely by DFT, which in a few left the potential's cell as it was. Unlike the crystal, the competing phases and elements weren't searched for opposed orders of spins that no one atom holds, which could lower some of them.", "Through its 4 N, Sr shares edges with 4 Sr, and corners with 4 Sr (Sr–N–Sr 141 to 154°). That count leaves out Ru and C.", "The formation energy is relative to fcc Sr (ferromagnetic in r²SCAN, unlike the real metal; the moments lower that metal by about 8 meV per Sr atom), hcp Ru, graphite and N₂ molecules.", "The relaxed crystal is itself among the listed phases, one built by analogy with a form of Sr₃CoC₃N₃.", "Each spin is spread over several atoms or lies between them. The spin density's absolute value adds up to 1.15 μB per formula unit, and the moments within atomic spheres, without their signs, to 0.26. The state that counts as parallel spins has a net moment of 0.99 μB per formula unit, though part of that state's own spin density is opposed, so that its absolute value adds up to 1.30."]}, "run_times": {"relaxation_and_ground_state": ["The learned potential PET-MAD, first guess at the structure, which DFT may not use (20 atoms): 13 s on 4 vCPUs (Intel Xeon).", "r²SCAN single point, 2 runs (20 atoms): 14 s (112 k-points, light settings) and 18 s (45 k-points, spin-polarised) on 4 vCPUs (AMD EPYC).", "r²SCAN single point, 8 runs: from 8 s (20 atoms, 112 k-points, spin-polarised, light settings) to 26 s (40 atoms, 56 k-points, spin-polarised, light settings) on 16 vCPUs (AMD EPYC), summing to 2.0 min.", "r²SCAN relaxation, 2 runs (20 atoms, 175 k-points): 17 s (8 steps) and 19 s (spin-polarised, 6 steps) on 16 vCPUs (AMD EPYC).", "r²SCAN single point, 17 runs (spin-polarised): from 27 s (20 atoms, 54 k-points, light settings) to 7.8 min (40 atoms, 36 k-points, light settings) on 4 vCPUs (Intel Xeon), summing to 28 min.", "r²SCAN single point, 6 runs (40 atoms, spin-polarised): from 50 s to 2.2 min (both of those: 180 k-points) on 16 vCPUs (Intel Xeon), summing to 9.7 min.", "r²SCAN single point with band energies, 3 runs (40 atoms, 180 k-points, spin-polarised): from 73 s (bands at 15 k-points) to 6.8 min (bands at 108 k-points) on 16 vCPUs, summing to 12 min.", "Together these used 8.4 vCPU-hours."]}}